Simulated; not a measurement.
{"material": "Cr(110) on TiSi-ended Ti₅Si₃(10−11) (Mn₅Si₃ structure)", "family": "metal films on silicides and a germanide", "design": {"metal": "Cr(110)", "substrate": "Ti5Si3(10-11):TiSi"}, "interface": "Cr(110) on TiSi-ended Ti₅Si₃(10−11) (Mn₅Si₃ structure)", "metal_structure": "bcc", "model": "A clean film on a clean face, at 0 K. It is strained to a common cell with at least six of its atoms to a layer, and never to a smaller one or a multiple of that, even where the two lattices match, so it usually meets the face at many different sites. The work of adhesion is the work to part them, or twice the metal's surface energy if that is less. The contact angle follows from it by the Young–Dupré equation.", "method": "r²SCAN+rVV10 with PAW at 450 eV, in our DFT code. The learned potential PET-MAD searched for the face's reconstruction and the film's placing, and DFT relaxed the lowest that it found, with the ceramic's lower half held and the film's outer layers rigid. There is no dipole correction. Each material's crystal and surface energy, and an insulator's band edges, were calculated once beforehand, and aren't among this design's timed runs.", "check_against_measurements": {"summary": "No measurement of wetting was found for these crystals, so the values are unchecked. On insulating oxides and halides, the same method's changes were 0.73 J/m² off, against 0.84 for predicting none.", "properties": {}}, "warnings": ["This face's ending names its highest atoms, or an ionic crystal's highest cation, which needn't make up its whole outer plane.", "This method makes chromium far too magnetic, with 2.4 to 2.8 μB inside test films and a lattice constant of 2.945 Å in our DFT code, and 2.7 μB and 2.950 Å for the crystal in VASP, against a measured 0.62 μB and 2.884 Å (as quoted by Harris-Lee et al. 2021, arXiv:2103.02532). Held nonmagnetic, in cells of other strains, its surface energy was a quarter higher, and its work to part about 0.1 J/m² higher on three oxides and 1.0 higher on one nitride. So its values needn't be real chromium's.", "The pair was screened for reactions by a potential with no spin, which can miss this metal's."], "caution": "Some of these results are doubtful; see the notes after them.", "work_of_adhesion_J_per_m2": 3.46, "work_to_part_J_per_m2": 3.46, "work_to_part_before_sides_relax_J_per_m2": 3.86, "work_to_part_by_PET_MAD_J_per_m2": 3.96, "given_back_as_sides_relax_J_per_m2": {"film": 0.12, "ceramic": 0.27}, "contact_angle_degrees": 84, "metal_surface_energy_J_per_m2": 3.13, "ceramic_surface_energy_mean_of_both_faces_J_per_m2": 2.6, "first_layer_above_highest_ceramic_atom_angstrom": 1.86, "first_layer_to_nearest_ceramic_atom": {"Cr–Ti": {"least_angstrom": 2.37, "mean_angstrom": 2.82, "film_atoms": 20, "film_atoms_near_the_least": 8, "near_means_within_angstrom": 0.35}, "Cr–Si": {"least_angstrom": 2.33, "mean_angstrom": 2.84, "film_atoms": 20, "film_atoms_near_the_least": 11, "near_means_within_angstrom": 0.35}}, "in_the_top_angstrom_of_a_cell_of_the_bare_face": "3 Ti and 3 Si", "area_angstrom2": 122.1, "film_principal_strains": [0.0447, -0.0475], "angle_as_laid_between_film_shortest_in_plane_bond_and_face_shortest_repeat_degrees": 50.8, "k_mesh": [3, 2, 1], "crystals": ["Ti₅Si₃ is indexed in P63/mcm, with a = 7.432 Å, c = 5.100 Å, as DFT relaxed it. It started from the Crystallography Open Database's entry 1541130, which PET-MAD relaxed first."], "structure_relaxed_by_PET_MAD": {"cell_angstrom": [[-5.95, 6.771, 0.0], [-12.077, -6.771, 0.0], [0.0, 0.0, 29.663]], "elements": ["Ti", "Ti", "Ti", "Ti", "Si", "Si", "Ti", "Ti", "Ti", "Ti", "Si", "Si", "Ti", "Ti", "Si", "Si", "Ti", "Ti", "Ti", "Ti", "Si", "Si", "Ti", "Ti", "Ti", "Ti", "Si", "Si", "Ti", "Ti", "Si", "Si", "Ti", "Ti", "Ti", "Ti", "Si", "Si", "Ti", "Ti", "Ti", "Ti", "Si", "Si", "Ti", "Ti", "Si", "Si", "Ti", "Ti", "Ti", "Ti", "Si", "Si", "Ti", "Ti", "Ti", "Ti", "Si", "Si", "Ti", "Ti", "Si", "Si", "Ti", "Ti", "Ti", "Ti", "Si", "Si", "Ti", "Ti", "Ti", "Ti", "Si", "Si", "Ti", "Ti", "Si", "Si", "Ti", "Ti", "Ti", "Ti", "Si", "Si", "Ti", "Ti", "Ti", "Ti", "Si", "Si", "Ti", "Ti", "Si", "Si", "Cr", "Cr", "Cr", "Cr", "Cr", "Cr", "Cr", "Cr", "Cr", "Cr", "Cr", "Cr", "Cr", "Cr", "Cr", "Cr", "Cr", "Cr", "Cr", "Cr", "Cr", "Cr", "Cr", "Cr", "Cr", "Cr", "Cr", "Cr", "Cr", "Cr", "Cr", "Cr", "Cr", "Cr", "Cr", "Cr", "Cr", "Cr", "Cr", "Cr", "Cr", "Cr", "Cr", "Cr", "Cr", "Cr", "Cr", "Cr", "Cr", "Cr", "Cr", "Cr", "Cr", "Cr", "Cr", "Cr", "Cr", "Cr", "Cr", "Cr", "Cr", "Cr", "Cr", "Cr", "Cr", "Cr", "Cr", "Cr", "Cr", "Cr", "Cr", "Cr", "Cr", "Cr", "Cr", "Cr", "Cr", "Cr", "Cr", "Cr"], "positions_angstrom": [[-3.651, 2.605, 5.5], [-12.665, 2.605, 5.5], [-10.896, -4.0, 5.7], [-7.832, 2.77, 5.7], [-3.85, 0.12, 5.846], [-12.864, 0.12, 5.846], [-1.268, 0.476, 5.846], [-10.282, 0.476, 5.846], [-5.739, 4.661, 6.399], [-8.802, -2.11, 6.399], [-7.718, 0.254, 6.165], [-16.731, 0.254, 6.165], [-14.76, -1.541, 6.44], [-5.746, -1.541, 6.44], [-13.372, -3.731, 6.533], [-10.308, 3.04, 6.533], [-5.732, 1.572, 7.215], [-14.746, 1.572, 7.215], [-11.75, -1.807, 7.283], [-8.686, 4.964, 7.283], [-4.104, 3.46, 7.873], [-7.168, -3.311, 7.873], [-2.686, 1.252, 7.895], [-11.7, 1.252, 7.895], [-11.771, -4.865, 8.243], [-8.707, 1.906, 8.243], [-9.792, -0.498, 8.226], [-6.728, 6.273, 8.226], [-16.212, -0.82, 8.548], [-7.198, -0.82, 8.548], [-13.636, -0.396, 8.6], [-4.622, -0.396, 8.6], [-6.443, 3.924, 9.23], [-9.506, -2.847, 9.23], [-13.966, -2.857, 9.218], [-10.902, 3.914, 9.218], [-6.73, 1.439, 9.786], [-9.794, -5.332, 9.786], [-4.148, 1.856, 9.914], [-13.162, 1.856, 9.914], [-11.693, -0.834, 10.229], [-2.68, -0.834, 10.229], [-1.565, 1.589, 10.231], [-10.578, 1.589, 10.231], [-17.672, -0.161, 10.554], [-8.658, -0.161, 10.554], [-4.212, 4.385, 10.652], [-7.276, -2.386, 10.652], [-11.715, -3.855, 11.262], [-8.633, 2.907, 11.258], [-14.638, -0.506, 11.213], [-5.629, -0.52, 11.222], [-10.123, -1.949, 11.899], [-6.987, 4.778, 11.904], [-5.613, 2.528, 11.883], [-8.719, -4.195, 11.864], [-14.61, -3.552, 12.228], [-11.54, 3.252, 12.213], [-3.674, 0.779, 12.235], [-12.728, 0.835, 12.289], [-1.064, 0.55, 12.566], [-10.143, 0.603, 12.581], [-7.54, 0.922, 12.648], [-10.58, -5.832, 12.655], [-12.526, -1.515, 13.323], [-3.376, -1.527, 13.332], [-4.662, 5.219, 13.21], [-7.859, -1.504, 13.174], [-12.755, -3.987, 14.0], [-9.674, 2.792, 13.948], [-7.0, 3.042, 13.971], [-10.157, -3.609, 13.968], [-5.567, 0.387, 14.254], [-14.606, 0.565, 14.231], [-4.352, 2.85, 14.111], [-7.479, -3.812, 14.066], [-2.538, 0.989, 14.546], [-11.653, 1.049, 14.717], [-10.206, -1.108, 14.456], [-6.991, 5.572, 14.468], [-14.717, -2.567, 15.558], [-5.651, -2.327, 15.197], [-8.794, 0.773, 15.402], [-11.504, -6.104, 15.3], [-13.358, -0.333, 16.266], [-3.781, -0.72, 16.058], [-11.759, -2.448, 16.091], [-8.299, 3.853, 16.045], [-5.455, 4.33, 16.11], [-8.42, -1.991, 16.044], [-6.707, 1.674, 16.31], [-9.852, -4.246, 16.361], [-4.14, 1.808, 16.41], [-13.179, 2.329, 16.48], [-13.471, -4.753, 16.446], [-10.486, 2.646, 16.476], [-16.975, 3.424, 18.326], [-13.393, 1.197, 18.435], [-15.808, 6.126, 18.101], [-18.118, 0.692, 18.119], [-20.493, 5.442, 18.142], [-23.12, 0.021, 18.07], [-19.389, -1.888, 18.22], [-21.727, 2.991, 18.299], [-24.295, -2.719, 18.12], [-26.602, 2.062, 18.072], [-18.082, 5.762, 18.281], [-14.602, 3.704, 18.259], [-11.038, 1.493, 18.334], [-19.32, 3.227, 18.344], [-15.725, 0.987, 18.139], [-24.13, 2.694, 18.274], [-20.547, 0.355, 18.057], [-16.935, -1.472, 18.248], [-25.474, -0.271, 17.996], [-21.922, -2.286, 18.072], [-18.764, 4.445, 20.21], [-15.154, 2.396, 20.168], [-17.493, 7.1, 20.202], [-19.987, 1.706, 20.105], [-16.388, -0.297, 20.14], [-24.794, 1.088, 20.08], [-21.248, -0.948, 20.068], [-23.585, 3.812, 20.182], [-13.946, 5.155, 20.09], [-22.446, -3.693, 20.107], [-16.329, 4.782, 20.156], [-12.751, 2.771, 20.165], [-27.16, 0.713, 20.099], [-17.555, 2.039, 20.138], [-13.991, -0.001, 20.188], [-22.387, 1.376, 20.084], [-18.828, -0.618, 20.111], [-21.184, 4.109, 20.178], [-23.645, -1.292, 20.016], [-20.081, -3.319, 20.106], [-16.966, 3.429, 22.08], [-13.378, 1.398, 22.08], [-15.74, 6.137, 22.08], [-18.192, 0.72, 22.08], [-20.554, 5.46, 22.08], [-23.005, 0.043, 22.08], [-19.417, -1.988, 22.08], [-21.779, 2.752, 22.08], [-24.23, -2.665, 22.08], [-26.592, 2.075, 22.08], [-18.147, 5.799, 22.08], [-14.559, 3.767, 22.08], [-10.972, 1.736, 22.08], [-19.373, 3.09, 22.08], [-15.785, 1.059, 22.08], [-24.186, 2.413, 22.08], [-20.598, 0.382, 22.08], [-17.01, -1.649, 22.08], [-25.411, -0.295, 22.08], [-21.824, -2.326, 22.08], [-18.76, 4.444, 24.163], [-15.172, 2.413, 24.163], [-17.534, 7.153, 24.163], [-19.985, 1.736, 24.163], [-16.398, -0.295, 24.163], [-24.798, 1.059, 24.163], [-21.211, -0.972, 24.163], [-23.573, 3.767, 24.163], [-13.947, 5.122, 24.163], [-22.436, -3.681, 24.163], [-16.353, 4.783, 24.163], [-12.766, 2.752, 24.163], [-27.205, 0.72, 24.163], [-17.579, 2.075, 24.163], [-13.991, 0.043, 24.163], [-22.392, 1.398, 24.163], [-18.804, -0.634, 24.163], [-21.166, 4.106, 24.163], [-23.617, -1.311, 24.163], [-20.03, -3.342, 24.163]]}, "structure_relaxed_by_DFT": {"cell_angstrom": [[-5.95, 6.771, 0.0], [-12.077, -6.771, 0.0], [0.0, 0.0, 29.663]], "elements": ["Ti", "Ti", "Ti", "Ti", "Si", "Si", "Ti", "Ti", "Ti", "Ti", "Si", "Si", "Ti", "Ti", "Si", "Si", "Ti", "Ti", "Ti", "Ti", "Si", "Si", "Ti", "Ti", "Ti", "Ti", "Si", "Si", "Ti", "Ti", "Si", "Si", "Ti", "Ti", "Ti", "Ti", "Si", "Si", "Ti", "Ti", "Ti", "Ti", "Si", "Si", "Ti", "Ti", "Si", "Si", "Ti", "Ti", "Ti", "Ti", "Si", "Si", "Ti", "Ti", "Ti", "Ti", "Si", "Si", "Ti", "Ti", "Si", "Si", "Ti", "Ti", "Ti", "Ti", "Si", "Si", "Ti", "Ti", "Ti", "Ti", "Si", "Si", "Ti", "Ti", "Si", "Si", "Ti", "Ti", "Ti", "Ti", "Si", "Si", "Ti", "Ti", "Ti", "Ti", "Si", "Si", "Ti", "Ti", "Si", "Si", "Cr", "Cr", "Cr", "Cr", "Cr", "Cr", "Cr", "Cr", "Cr", "Cr", "Cr", "Cr", "Cr", "Cr", "Cr", "Cr", "Cr", "Cr", "Cr", "Cr", "Cr", "Cr", "Cr", "Cr", "Cr", "Cr", "Cr", "Cr", "Cr", "Cr", "Cr", "Cr", "Cr", "Cr", "Cr", "Cr", "Cr", "Cr", "Cr", "Cr", "Cr", "Cr", "Cr", "Cr", "Cr", "Cr", "Cr", "Cr", "Cr", "Cr", "Cr", "Cr", "Cr", "Cr", "Cr", "Cr", "Cr", "Cr", "Cr", "Cr", "Cr", "Cr", "Cr", "Cr", "Cr", "Cr", "Cr", "Cr", "Cr", "Cr", "Cr", "Cr", "Cr", "Cr", "Cr", "Cr", "Cr", "Cr", "Cr", "Cr"], "positions_angstrom": [[-3.651, 2.605, 5.5], [-12.665, 2.605, 5.5], [-10.896, -4.0, 5.7], [-7.832, 2.77, 5.7], [-3.85, 0.12, 5.846], [-12.864, 0.12, 5.846], [-1.268, 0.476, 5.846], [-10.282, 0.476, 5.846], [-5.739, 4.661, 6.399], [-8.802, -2.11, 6.399], [-7.718, 0.254, 6.165], [-16.731, 0.254, 6.165], [-14.76, -1.541, 6.44], [-5.746, -1.541, 6.44], [-13.372, -3.731, 6.533], [-10.308, 3.04, 6.533], [-5.732, 1.572, 7.215], [-14.746, 1.572, 7.215], [-11.75, -1.807, 7.283], [-8.686, 4.964, 7.283], [-4.104, 3.46, 7.873], [-7.168, -3.311, 7.873], [-2.686, 1.252, 7.895], [-11.7, 1.252, 7.895], [-11.771, -4.865, 8.243], [-8.707, 1.906, 8.243], [-9.792, -0.498, 8.226], [-6.728, 6.273, 8.226], [-16.212, -0.82, 8.548], [-7.198, -0.82, 8.548], [-13.636, -0.396, 8.6], [-4.622, -0.396, 8.6], [-6.443, 3.924, 9.23], [-9.506, -2.847, 9.23], [-13.966, -2.857, 9.218], [-10.902, 3.914, 9.218], [-6.73, 1.439, 9.786], [-9.794, -5.332, 9.786], [-4.148, 1.856, 9.914], [-13.162, 1.856, 9.914], [-11.693, -0.834, 10.229], [-2.68, -0.834, 10.229], [-1.565, 1.589, 10.231], [-10.578, 1.589, 10.231], [-17.672, -0.161, 10.554], [-8.658, -0.161, 10.554], [-4.212, 4.385, 10.652], [-7.276, -2.386, 10.652], [-11.699, -3.86, 11.244], [-8.619, 2.901, 11.239], [-14.642, -0.51, 11.203], [-5.627, -0.526, 11.213], [-10.128, -1.957, 11.907], [-6.989, 4.786, 11.883], [-5.616, 2.53, 11.865], [-8.713, -4.197, 11.857], [-14.604, -3.562, 12.21], [-11.536, 3.227, 12.2], [-3.686, 0.789, 12.253], [-12.747, 0.832, 12.316], [-1.064, 0.549, 12.56], [-10.146, 0.58, 12.563], [-7.536, 0.923, 12.658], [-10.577, -5.837, 12.654], [-12.482, -1.515, 13.358], [-3.339, -1.522, 13.337], [-4.68, 5.219, 13.187], [-7.843, -1.535, 13.149], [-12.746, -3.989, 13.984], [-9.645, 2.782, 13.922], [-6.985, 3.1, 13.944], [-10.134, -3.617, 13.969], [-5.577, 0.413, 14.265], [-14.629, 0.526, 14.274], [-4.352, 2.856, 14.082], [-7.465, -3.859, 14.062], [-2.53, 0.986, 14.562], [-11.609, 1.029, 14.698], [-10.159, -1.119, 14.477], [-6.966, 5.62, 14.505], [-14.678, -2.586, 15.465], [-5.613, -2.428, 15.121], [-8.653, 0.749, 15.285], [-11.473, -6.059, 15.25], [-13.294, -0.406, 16.231], [-3.896, -0.696, 16.014], [-11.727, -2.535, 16.054], [-8.326, 3.946, 15.988], [-5.403, 4.358, 16.065], [-8.368, -2.066, 15.986], [-6.682, 1.833, 16.267], [-9.781, -4.286, 16.382], [-4.12, 1.86, 16.377], [-13.101, 2.273, 16.469], [-13.425, -4.709, 16.42], [-10.377, 2.539, 16.408], [-16.924, 3.424, 18.434], [-13.358, 1.28, 18.602], [-15.721, 6.11, 18.178], [-18.136, 0.781, 18.297], [-20.502, 5.47, 18.289], [-23.047, 0.116, 18.238], [-19.362, -1.938, 18.355], [-21.713, 2.947, 18.439], [-24.241, -2.734, 18.242], [-26.568, 2.095, 18.185], [-18.094, 5.781, 18.418], [-14.537, 3.687, 18.404], [-11.012, 1.647, 18.488], [-19.311, 3.212, 18.45], [-15.697, 1.021, 18.322], [-24.115, 2.596, 18.416], [-20.583, 0.418, 18.177], [-16.945, -1.553, 18.436], [-25.416, -0.274, 18.122], [-21.85, -2.29, 18.189], [-18.717, 4.465, 20.485], [-15.147, 2.41, 20.494], [-17.477, 7.122, 20.502], [-19.956, 1.758, 20.44], [-16.366, -0.267, 20.456], [-24.78, 1.094, 20.392], [-21.207, -0.939, 20.386], [-23.545, 3.824, 20.486], [-13.912, 5.138, 20.397], [-22.409, -3.671, 20.411], [-16.306, 4.792, 20.456], [-12.736, 2.762, 20.496], [-27.153, 0.72, 20.401], [-17.544, 2.078, 20.458], [-13.965, 0.026, 20.509], [-22.367, 1.422, 20.423], [-18.791, -0.586, 20.431], [-21.129, 4.145, 20.493], [-23.607, -1.29, 20.377], [-20.026, -3.304, 20.411], [-16.937, 3.445, 22.546], [-13.349, 1.414, 22.546], [-15.712, 6.153, 22.546], [-18.162, 0.736, 22.546], [-20.525, 5.476, 22.546], [-22.976, 0.059, 22.546], [-19.388, -1.972, 22.546], [-21.75, 2.768, 22.546], [-24.201, -2.649, 22.546], [-26.563, 2.091, 22.546], [-18.118, 5.815, 22.547], [-14.53, 3.784, 22.547], [-10.943, 1.752, 22.547], [-19.344, 3.106, 22.547], [-15.756, 1.075, 22.547], [-24.157, 2.429, 22.547], [-20.569, 0.398, 22.547], [-16.981, -1.633, 22.547], [-25.382, -0.279, 22.547], [-21.795, -2.31, 22.547], [-18.731, 4.46, 24.629], [-15.143, 2.429, 24.629], [-17.505, 7.169, 24.629], [-19.956, 1.752, 24.629], [-16.369, -0.279, 24.629], [-24.77, 1.075, 24.629], [-21.182, -0.956, 24.629], [-23.544, 3.783, 24.629], [-13.918, 5.138, 24.629], [-22.407, -3.664, 24.629], [-16.324, 4.799, 24.629], [-12.737, 2.768, 24.629], [-27.176, 0.737, 24.629], [-17.55, 2.091, 24.629], [-13.962, 0.06, 24.629], [-22.363, 1.414, 24.629], [-18.775, -0.618, 24.629], [-21.137, 4.122, 24.629], [-23.588, -1.295, 24.629], [-20.001, -3.326, 24.629]]}, "notes_on_the_results": {"warnings": ["Some of the ceramic's atoms have moments in the joined cell, so its bare slab was relaxed with spin too, from those moments. That lowered it by 0.13 J/m², with moments that ended at up to 1.24 μB. The work to part allows for this, though only roughly, since the two cells' moments needn't be arranged alike. The ceramic's surface energy doesn't."]}, "run_times": ["search of a film's placings with PET-MAD (176 atoms): 124 s on 16 vCPUs (AMD EPYC).", "r²SCAN+rVV10 relaxation of a slab in our DFT code (176 atoms): 3,135 s on 60 vCPUs (AMD EPYC).", "r²SCAN+rVV10 relaxation of a slab in our DFT code, 7 runs (80 to 96 atoms): 83 to 2,710 s each on 16 vCPUs (AMD EPYC, Intel Xeon)."]}